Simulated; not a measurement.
{"reaction": "TaMeF4 → TaMeF3 + F", "what": "Loss of F from tetrafluoro(methyl)tantalum as a radical, in the gas", "ligands": {"Me": "methyl"}, "about": "Each species is calculated as one uncharged molecule in vacuum, in its lowest form found, whatever its form in a real solid, liquid or vapour. Molecules are chosen to fill series, and some have never been made.", "series": ["Loss of F from TaF4Z as a radical, in the gas"], "method": {"program": "The DFT code, in Gaussian basis sets, with all electrons and scalar relativity (X2C).", "structures": "Shapes, conformers and spins were searched with the learned potential OrbMol-v2. The lowest few of each spin were then relaxed in PBE0-D3(BJ), which also gave the harmonic vibrations. That used x2c-TZVPPall on C and H, and the energies' basis on other atoms.", "energies": "Single points on those structures, each with a search for lower electronic states, in x2c-TZVPPall (quadruple zeta from K on) with added diffuse functions, and with no counterpoise correction. Open shells are unrestricted, and so is a singlet where that lowers it. Each species has the spin that is lowest in ωB97M-V, which is the main method. ωB97M(2) is a double hybrid. Its second-order term can fail badly for a partly filled d shell, above all in the first row.", "CCSD(T)": "On restricted Hartree–Fock orbitals, in x2c-TZVPPall, plus MP2's change on going to x2c-QZVPPall with added diffuse functions. Hf to Hg instead have cc-pwCVTZ-PP and cc-pwCVQZ-PP, with core potentials. The valence is correlated, with any shells just under it, and the rest is frozen. It isn't extrapolated to a complete basis.", "thermal_terms": "An ideal gas at 1 bar, of rigid rotors with PBE0-D3(BJ)'s unscaled harmonic vibrations. The entropy of modes under about 100 cm⁻¹ is damped by Grimme's formula. Only one conformer counts, so entropies and free energies of floppy molecules are rough. All the methods share these terms, and the spin–orbit shift.", "charges_and_bond_orders": "Intrinsic charges and spin populations come from the DFT code's own form of intrinsic atomic orbitals, and bond orders are Wiberg–Mayer indices in similar orbitals.", "spin_orbit_coupling": "Its shift is that of self-consistent two-component PBE0, in a triple-zeta basis with spin–orbit core potentials on heavy atoms. A light degenerate radical has its first-order lowering instead, and a free F, Cl or Br atom has its hydride's shift plus that lowering (an atom's from the DFT code's built-in PBE atom)."}, "check_against_measurements": "On 30 measured transition metals' bond enthalpies (nearly all to F, Cl or methyl, and none of them to Zr or Hf), ωB97M-V is off by a mean of 18 kJ/mol (4.8%), and passes the marks that were set beforehand. Its changes between like molecules are 23% off, and 47 of the 49 clear ones have the right sign. The other methods' mean errors are PBE0-D3(BJ) 3.7%, r²SCAN-D4 6.2%, ωB97M(2) 5.3%, CCSD(T) 3.8% on 25. CCSD(T)'s leaves out 1 case with a free Cu atom or opposed spins, withheld by a rule made after this check showed that such values can be far off.", "check_of_the_search": "Of 139 random reactions that were searched again, with 2.5 times the effort and other random starts, 0 of 263 species and 2 of 32 saddles came out over 4 kJ/mol lower. The largest fall in a barrier was 41 kJ/mol (13%). The reaction enthalpies moved by a mean of 0.1 kJ/mol (0.04%). That leaves out 1 whose repeat hadn't ended.", "products_less_reactants": {"enthalpy_at_298_K_kJ_per_mol": {"ωB97M-V": 586.0, "PBE0-D3(BJ)": 576.8, "r²SCAN-D4": 597.4, "ωB97M(2)": 590.5, "CCSD(T)": 597.3}, "agreement": "The 5 values agree on its sign. They span 21 kJ/mol, or 4% of ωB97M-V's.", "its_parts_kJ_per_mol": {"ωB97M-V electronic energy": 593.8, "spin–orbit shift": -3.0, "PBE0-D3(BJ) zero-point energy": -8.3, "heating to 298 K": 3.4}, "PBE0-D3(BJ)_entropy_at_298_K_J_per_mol_K": 148, "ωB97M-V_Gibbs_energy_at_1_bar_kJ_per_mol": {"298 K": 542, "500 K": 510, "700 K": 479}, "D3(BJ)_dispersion's_part_of_PBE0's_value_kJ_per_mol": 2.6}, "the_broken_bond_in_PBE0-D3(BJ)": {"ligand": "F", "distances_Å": {"Ta–F": 1.876}, "bond_order": 0.8, "relaxed_force_constant_N_per_m": 440, "ligand's_intrinsic_charge_e": -0.48, "ligand's_Bader_charge_e": -0.68, "electronic_energy_to_part_the_unrelaxed_fragments_kJ_per_mol": 666, "their_relaxation_afterwards_kJ_per_mol": {"the rest": -82, "the ligand": 0}}, "ceilings_on_the_rate": {"method": "A rough ceiling, as no path was searched: the equilibrium constant, times the rate at which the two products would rejoin if every collision of hard spheres 5 Å across did so, and at most kT/h. A barrier to rejoining, a change of spin or the need to line up makes the real rate lower, perhaps by powers of ten. It's the forward rate alone, in the high-pressure limit, so a small molecule at a reactor's pressure can be far slower, and a surface far faster. The rates aren't checked against measurements, and an error of 10 kJ/mol changes one 8-fold at 300 °C. The methods share their entropies, whose error can be tenfold too, and isn't in the spread.", "200 °C": {"log10_of_the_rate_per_s": {"ωB97M-V": -46.9, "PBE0-D3(BJ)": -45.8, "r²SCAN-D4": -48.1, "ωB97M(2)": -47.4, "CCSD(T)": -48.1}, "spread_across_methods_in_powers_of_ten": 2.3, "in_ωB97M-V": {"set_by": "the products' parting", "ΔH_kJ_per_mol": 587, "log10_of_the_prefactor_of_exp(−ΔH/RT)_per_s": 17.9}}, "300 °C": {"log10_of_the_rate_per_s": {"ωB97M-V": -35.5, "PBE0-D3(BJ)": -34.7, "r²SCAN-D4": -36.6, "ωB97M(2)": -36.0, "CCSD(T)": -36.6}, "spread_across_methods_in_powers_of_ten": 1.9, "in_ωB97M-V": {"set_by": "the products' parting", "ΔH_kJ_per_mol": 587, "log10_of_the_prefactor_of_exp(−ΔH/RT)_per_s": 17.9}}, "400 °C": {"log10_of_the_rate_per_s": {"ωB97M-V": -27.6, "PBE0-D3(BJ)": -26.9, "r²SCAN-D4": -28.5, "ωB97M(2)": -28.0, "CCSD(T)": -28.5}, "spread_across_methods_in_powers_of_ten": 1.6, "in_ωB97M-V": {"set_by": "the products' parting", "ΔH_kJ_per_mol": 587, "log10_of_the_prefactor_of_exp(−ΔH/RT)_per_s": 17.9}}}, "species": [{"species": "TaMeF4", "name": "tetrafluoro(methyl)tantalum", "formula": "CH3F4Ta", "spin": "singlet", "starts_relaxed": {"by the learned potential": 16, "by DFT, until clearly higher": 1}, "in_PBE0-D3(BJ)": {"bonds_to_the_centre": [{"ligand": "Me", "count": 1, "distances_Å": {"Ta–C": 2.119}, "bond_order": 0.96, "relaxed_force_constant_N_per_m": 241, "ligand's_intrinsic_charge_e": -0.25}, {"ligand": "F", "count": 2, "distances_Å": {"Ta–F": 1.876}, "bond_order": 0.8, "relaxed_force_constant_N_per_m": 440, "ligand's_intrinsic_charge_e": -0.48}, {"ligand": "F", "count": 2, "distances_Å": {"Ta–F": 1.85}, "bond_order": 0.86, "relaxed_force_constant_N_per_m": 471, "ligand's_intrinsic_charge_e": -0.45}], "angles_degrees": {"C–Ta–F": [88, 91, 115], "F–Ta–F": [90, 131, 179]}, "centre's_charge_e": {"intrinsic": 2.1, "Bader": 3.03}, "dipole_moment_D": 1.69, "highest_filled_level_eV": -9.64, "orbital_gap_eV": 7.38, "zero_point_energy_kJ_per_mol": 115.8, "entropy_at_298_K_J_per_mol_K": 382, "strongest_harmonic_infrared_bands_[cm⁻¹,km/mol]": [[643, 175], [653, 42], [705, 79], [713, 182], [723, 39]], "atoms_Å": "Ta 0.000 0.000 0.000; C 0.889 1.612 -1.049; H 0.530 1.586 -2.082; H 0.551 2.553 -0.606; H 1.977 1.563 -1.040; F 1.681 -0.798 0.234; F -1.668 0.817 -0.264; F -0.525 -1.418 -1.066; F -0.148 0.257 1.825"}}, {"species": "TaMeF3", "name": "trifluoro(methyl)tantalum", "formula": "CH3F3Ta", "spin": "doublet", "⟨S²⟩_in_ωB97M-V": 0.752, "starts_relaxed": {"by the learned potential": 16, "by DFT, until clearly higher": 5}, "in_PBE0-D3(BJ)": {"bonds_to_the_centre": [{"ligand": "Me", "count": 1, "distances_Å": {"Ta–C": 2.123}, "bond_order": 0.94, "relaxed_force_constant_N_per_m": 236, "ligand's_intrinsic_charge_e": -0.31}, {"ligand": "F", "count": 3, "distances_Å": {"Ta–F": 1.862}, "bond_order": 0.85, "relaxed_force_constant_N_per_m": 453, "ligand's_intrinsic_charge_e": -0.47}], "angles_degrees": {"C–Ta–F": [95, 127], "F–Ta–F": [102, 142]}, "centre's_charge_e": {"intrinsic": 1.73, "Bader": 2.49}, "centre's_intrinsic_spin_population": 0.96, "dipole_moment_D": 1.35, "highest_filled_level_eV": -5.77, "orbital_gap_eV": 3.86, "zero_point_energy_kJ_per_mol": 107.5, "entropy_at_298_K_J_per_mol_K": 372, "strongest_harmonic_infrared_bands_[cm⁻¹,km/mol]": [[143, 16], [522, 41], [671, 335], [690, 22], [1211, 8]], "atoms_Å": "Ta 0.000 0.000 0.000; C 0.999 -1.319 -1.331; H 1.988 -0.951 -1.613; H 0.387 -1.390 -2.243; H 1.106 -2.323 -0.915; F -1.379 -1.189 0.390; F 0.369 1.532 -0.993; F 0.558 0.510 1.708"}}, {"species": "F", "name": "fluorine atom", "formula": "F", "smiles": "[F]", "spin": "doublet", "⟨S²⟩_in_ωB97M-V": 0.752}], "run_times": ["search over shapes, conformers and spins, with the learned potential OrbMol-v2, 2 runs (8 to 9 atoms): 25 to 37 s each on 4 vCPUs (AMD EPYC).", "PBE0-D3(BJ) relaxations and vibrations, in the DFT code, 3 runs (1 to 9 atoms): 4 to 1,659 s each on 4 vCPUs (AMD EPYC).", "single points in four functionals, with PBE0's charges and bond orders, in the DFT code, 3 runs (1 to 9 atoms): 3 to 209 s each on 4 vCPUs (AMD EPYC).", "PBE0 single points without and with spin–orbit coupling, in the DFT code, 3 runs (2 to 9 atoms): 3 to 48 s each on 4 vCPUs (AMD EPYC).", "CCSD(T) in a triple-zeta basis, and MP2 in a quadruple-zeta one, in the DFT code, 2 runs (8 to 9 atoms): 77 to 283 s each on 16 vCPUs (AMD EPYC).", "CCSD(T) in a triple-zeta basis, and MP2 in a quadruple-zeta one, in the DFT code (1 atoms): 4 s on 4 vCPUs (AMD EPYC).", "PBE0-D3(BJ) single points of the two unrelaxed fragments, in the DFT code (8 atoms): 19 s on 4 vCPUs (AMD EPYC)."]}